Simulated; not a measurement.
{"formula": "Y5Ga2As", "space_group": "I4/mcm", "property": "relaxed structure and formation energy", "method": {"name": "r²SCAN", "program": "dft", "known_error": "On alloys and other crystals with few anions or none in our tests, it missed measured formation enthalpies by 0.05 eV per atom and volumes by 1.5% on average. Its competing phases and elements may have used any of our builds. Put on one zero, their energies agreed within 0.13 meV per atom in nine of ten, but about one magnetic run in fifty ended in another state."}, "notes": ["DFT took every step of the relaxation. No distortion of lower symmetry was looked for, except any that an order of spins or orbitals brings, so the crystal may be unstable against one.", "The hull is built from a list of measured and predicted phases of these elements, in the same method. Most of those were relaxed by a learned potential and then loosely by DFT, which in a few left the potential's cell as it was.", "In our tests the cohesive energies of 22 transition metals missed by 0.4 eV per atom on average, and a compound carries its elements' errors in proportion.", "The states at the Fermi level are averaged over about 0.1 eV.", "A label such as Y1 counts that element's sites, in the structure's order.", "Our list of phases has no other structure of this formula, so none was compared."], "caution": "Some of these results are doubtful; see the notes after them.", "structure": {"cell": {"a": 8.015, "c": 12.507}, "sites": [["Y", "4c", 0, 0, 0], ["Y", "16l", 0.1577, 0.6577, 0.1459], ["Ga", "8h", 0.3569, 0.8569, 0], ["As", "4a", 0, 0, 0.25]], "relaxed_in": "r²SCAN", "before_relaxation": {"source": "a guess, made by putting other elements into a known structure and scaling its cell", "space_group": "I4/mcm", "cell": {"a": 7.966, "c": 12.66}, "sites": [["Y", "4c", 0, 0, 0], ["Y", "16l", 0.155, 0.655, 0.143], ["Ga", "8h", 0.354, 0.854, 0], ["As", "4a", 0, 0, 0.25]]}}, "values": {"formation_energy_eV_per_atom": -0.777, "energy_above_hull_meV_per_atom": 85, "cohesive_energy_eV_per_atom": 4.42, "band_gap_eV": 0.0, "states_at_fermi_level_per_eV_per_atom": 0.65, "unenhanced_sommerfeld_coefficient_mJ_per_K2_per_mol_of_atoms": 1.54, "density_g_per_cm3": 5.45, "volume_Å3_per_atom": 25.11, "magnetic_order": "ferromagnetic", "kind_of_order_is_decided_in_this_method": false, "net_moment_μB_per_formula_unit": 0.28, "dimensions_of_bonding": 3, "is_polar": false, "nearest_neighbours_Å": {"Y–Ga": 2.9, "Y–As": 3.13}, "neighbours": {"Y1": "4 Ga at 3.08 Å, 2 As at 3.13 Å and 8 Y at 3.53 Å", "Y2": "3 Ga (1 at 2.90 and 2 at 3.03 Å), 2 As at 3.29 Å and 7 Y at 3.34 to 3.65 Å", "Ga": "8 Y (2 at 2.90, 4 at 3.03 and 2 at 3.08 Å) and 1 Ga at 3.24 Å", "As": "10 Y (2 at 3.13 and 8 at 3.29 Å)"}, "lowest_mixture_of_other_formulas": [{"formula": "Y3Ga2", "space_group": "I4/mcm", "share_of_atoms": 0.625, "formation_energy_eV_per_atom": -0.653, "structure_is_from": "the Materials Project"}, {"formula": "YAs", "space_group": "Fm-3m", "share_of_atoms": 0.25, "formation_energy_eV_per_atom": -1.816, "structure_is_from": "the Materials Project"}, {"formula": "Y", "share_of_atoms": 0.125}], "energy_above_that_mixture_meV_per_atom": 85}, "notes_on_the_results": {"notes": ["The formation energy is relative to hcp Y (ferromagnetic in r²SCAN, unlike the real metal; the moments lower that metal by about 40 meV per Y atom), α-Ga and black As (not its usual form).", "The magnetic order is undecided, since the lowest states are too close to rank with confidence. DFT often gives a metal weak moments that the real one lacks, so this one's may not be real."]}, "run_times": {"relaxation_and_ground_state": ["The learned potential PET-MAD, first guess at the structure, which DFT may not use (16 atoms): 20 s on 4 vCPUs (AMD EPYC).", "r²SCAN single point, 11 runs (16 atoms): from 15 s (75 k-points, light settings) to 44 s (75 k-points, spin-polarised, light settings) on 4 vCPUs (Intel Xeon), summing to 6.0 min.", "r²SCAN single point, 22 runs (spin-polarised): from 23 s (16 atoms, 128 k-points, light settings) to 2.0 min (32 atoms, 64 k-points, light settings) on 16 vCPUs, summing to 19 min.", "r²SCAN relaxation, 4 runs: from 11 s (16 atoms, 75 k-points, 4 steps) to 3.6 min (32 atoms, 75 k-points, spin-polarised, 5 steps) on 16 vCPUs (Intel Xeon), summing to 5.2 min.", "r²SCAN single point with band energies (16 atoms, 6×6×6 k-mesh, bands at 59 k-points, spin-polarised): 43 s on 16 vCPUs (Intel Xeon).", "Together these used 7.1 vCPU-hours."]}}